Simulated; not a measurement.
{"formula": "TlCeNbO5", "space_group": "C2/c", "property": "refractive index and optical absorption", "method": {"name": "r²SCAN by independent particles, moved to HSE06's gap, without excitons, local fields, phonons or spin–orbit coupling", "program": "dft", "known_error": "In our tests on 54 crystals with direct gaps over 1.2 eV, it missed the refractive index measured below the gap by 3% on average, while Abbe numbers were about a quarter too high, and absorption near the edge was often only half the measured."}, "notes": ["If p, d or f levels of Tl form a band edge, spin–orbit coupling mixes them, which can brighten a weak or forbidden transition, though not one that parity forbids, and can shrink the spread between polarisations. r²SCAN misplaces the f levels of Ce, so the transitions from or to them are unreliable.", "The onsets share the error of HSE06's gap. In our three tests on gaps that end in an empty f level, HSE06 without spin–orbit coupling lay 0 to 1.1 eV above the measured optical gap.", "Coordinates of k are in the reciprocal axes of the conventional cell.", "The remaining notes are on the crystal's structure and ground state.", "The gap in r²SCAN is typically 20 to 30% too narrow, by our tests.", "With spin–orbit coupling a gap in r²SCAN is usually too narrow, so it needn't be nearer the real one than the gap without."], "caution": "Some of these results are doubtful; see the notes after them.", "structure": {"cell": {"a": 7.721, "b": 10.345, "c": 8.082, "beta": 114.99}, "sites": [["Tl", "4e", 0, 0.3198, 0.25], ["Ce", "4a", 0, 0, 0], ["Nb", "4e", 0, 0.6878, 0.25], ["O", "4e", 0, 0.0655, 0.25], ["O", "8f", 0.091, 0.2076, 0.6162], ["O", "8f", 0.1933, 0.4168, 0.9056]], "relaxed_in": "r²SCAN", "starting_structure": "a calculated one from the Alexandria database"}, "values": {"refractive_index_at_long_wavelengths": 2.04, "electronic_permittivity": 4.15, "refractive_index_at_589_nm": 2.1, "refractive_index_at_589_nm_by_polarisation": {"nearly perpendicular to the bc plane": 2.03, "along b": 2.1, "at 4° from c": 2.17}, "birefringence_at_long_wavelengths": 0.122, "birefringence_at_589_nm": 0.14, "abbe_number": 22, "onset_of_direct_absorption_at_1_per_μm_eV": 3.67, "onset_above_band_gap_eV": 0.22, "onset_of_direct_absorption_at_10_per_μm_eV": 4.36, "direct_absorption_at_589_nm_per_μm": 0, "efficiency_of_an_ideal_solar_cell_0.5_μm_thick_by_direct_absorption_percent": 0.7}, "ground_state": {"method": "r²SCAN", "program": "dft", "energy_above_hull_meV_per_atom": 101, "magnetic_order": "none"}, "notes_on_the_results": {"notes": ["Every transition is moved up by 1.33 eV, which makes the least direct gap 3.50 eV, as in HSE06. The band gap in HSE06 is 3.46 eV, and without phonons nothing is absorbed between the two.", "The transition across r²SCAN's least direct gap, at a point near k = (0.41, 0.38, 0.31), is forbidden or nearly so: its Kane energy 2|p|²/m is under 0.01 eV. The first transition at that point whose mean Kane energy is 1 eV or more lies 2.47 eV higher.", "Some polarisation reaches 1 per μm at 3.65 eV, and at 3.73 eV all of them do, a spread of 0.09 eV. The first polarisation lies along b and the last at 32° from c, 90° apart.", "Up to 11 eV, the mean ε₂, smoothed by 0.1 eV, has peaks of 2.8 at 4.7 eV, 6.5 at 7.4 eV and 6.1 at 9.3 eV.", "Spin–orbit coupling, which is left out, narrows the least direct gap by 0.12 eV, and may move the onsets by as much."]}, "run_times": {"this_property": ["HSE06 single point with band energies (16 atoms, 45 k-points, bands at 6 k-points): 4.3 min on 16 vCPUs (Intel Xeon).", "r²SCAN single point with independent-particle optics (16 atoms, 63 k-points, 160 bands, k·p interpolation between the k-points): 2.7 min on 4 vCPUs (Intel Xeon).", "r²SCAN single point with independent-particle optics (16 atoms, 63 k-points, 1 k-point for the optics, 60 empty bands): 65 s on 4 vCPUs (Intel Xeon).", "Together these used 84 vCPU-minutes."]}}